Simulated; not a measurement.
{"formula": "La2Pt3Si5", "space_group": "Ibam", "property": "relaxed structure and formation energy", "method": {"name": "r²SCAN", "program": "dft", "known_error": "On alloys and other crystals with few anions or none in our tests, it missed measured formation enthalpies by 0.05 eV per atom and volumes by 1.5% on average. Its competing phases and elements may have used any of our builds. Put on one zero, their energies agreed within 0.13 meV per atom in nine of ten, but about one magnetic run in fifty ended in another state."}, "notes": ["A learned potential took the relaxation's first steps, and DFT finished it. No distortion of lower symmetry was looked for, except any that an order of spins or orbitals brings, so the crystal may be unstable against one.", "The values with spin–orbit coupling rest on a further run, with no atom moved. All the others leave it out.", "The hull is built from a list of measured and predicted phases of these elements, in the same method. Most of those were relaxed by a learned potential and then loosely by DFT, which in a few left the potential's cell as it was.", "In our tests the cohesive energies of 22 transition metals missed by 0.4 eV per atom on average, and a compound carries its elements' errors in proportion.", "The states at the Fermi level are averaged over about 0.1 eV.", "A label such as Pt1 counts that element's sites, in the structure's order.", "The formation energy is relative to double hcp La, fcc Pt and diamond Si.", "Our list of phases has no other structure of this formula, so none was compared."], "values": {"formation_energy_eV_per_atom": -1.063, "energy_above_hull_meV_per_atom": 0, "cohesive_energy_eV_per_atom": 5.89, "band_gap_eV": 0.0, "states_at_fermi_level_per_eV_per_atom": 0.27, "unenhanced_sommerfeld_coefficient_mJ_per_K2_per_mol_of_atoms": 0.63, "density_g_per_cm3": 9.22, "volume_Å3_per_atom": 18.08, "magnetic_order": "none", "formation_energy_with_spin_orbit_eV_per_atom": -1.055, "band_gap_with_spin_orbit_eV": 0.0, "states_at_fermi_level_with_spin_orbit_per_eV_per_atom": 0.26, "dimensions_of_bonding": 3, "is_polar": false, "nearest_neighbours_Å": {"Pt–Si": 2.46, "La–Si": 3.1}, "neighbours": {"La": "10 Si at 3.10 to 3.31 Å and 7 Pt at 3.19 to 3.46 Å", "Pt1": "6 Si (4 at 2.51 and 2 at 2.72 Å), 2 Pt at 3.07 Å and 4 La at 3.43 Å", "Pt2": "5 Si (3 at 2.46 and 2 at 2.47 Å) and 5 La at 3.19 to 3.46 Å", "Si1": "4 Pt at 2.47 Å, 4 Si (2 at 3.07 and 2 at 3.16 Å) and 4 La at 3.19 Å", "Si2": "3 Pt (2 at 2.46 and 1 at 2.72 Å), 2 Si at 2.52 Å and 4 La (2 at 3.25 and 2 at 3.31 Å) [3 more Si at 3.07 to 3.16 Å]", "Si3": "3 Pt (1 at 2.46 and 2 at 2.51 Å), 2 Si at 2.52 Å and 4 La (1 at 3.10, 1 at 3.15 and 2 at 3.30 Å)"}, "lowest_mixture_of_other_formulas": [{"formula": "LaPt2Si2", "space_group": "P4/nmm", "share_of_atoms": 0.5, "formation_energy_eV_per_atom": -1.189, "structure_is_from": "the Materials Project"}, {"formula": "LaPtSi3", "space_group": "I4mm", "share_of_atoms": 0.5, "formation_energy_eV_per_atom": -0.882, "structure_is_by_analogy": true}], "energy_above_that_mixture_meV_per_atom": -28}, "structure": {"cell": {"a": 10.038, "b": 11.755, "c": 6.13}, "sites": [["La", "8j", 0.2343, 0.3715, 0], ["Pt", "4a", 0, 0, 0.25], ["Pt", "8j", 0.1106, 0.6349, 0], ["Si", "4b", 0.5, 0, 0.25], ["Si", "8g", 0, 0.2315, 0.25], ["Si", "8j", 0.1451, 0.1144, 0]], "relaxed_in": "r²SCAN", "before_relaxation": {"source": "a calculated one from the Alexandria database", "space_group": "Ibam", "cell": {"a": 10.063, "b": 11.785, "c": 6.149}, "sites": [["La", "8j", 0.2336, 0.3715, 0], ["Pt", "4a", 0, 0, 0.25], ["Pt", "8j", 0.1105, 0.6352, 0], ["Si", "4b", 0.5, 0, 0.25], ["Si", "8g", 0, 0.2305, 0.25], ["Si", "8j", 0.1464, 0.1144, 0]]}}, "notes_on_the_results": {"notes": ["The relaxed crystal is itself among the listed phases, one built by analogy with a form of Pr₂Pt₃Si₅.", "No lower state came from starting with parallel spins.", "Its electrons could fill whole bands, but these overlap the next by at least 0.91 eV."]}, "run_times": {"relaxation_and_ground_state": ["The learned potential PET-MAD, first guess at the structure, which DFT may not use (20 atoms): 11 s on 4 vCPUs (Intel Xeon).", "r²SCAN single point, 2 runs (20 atoms): 16 s (96 k-points, light settings) and 23 s (32 k-points, spin-polarised) on 4 vCPUs.", "r²SCAN single point, 3 runs (20 atoms): from 11 s (96 k-points, spin-polarised, light settings) to 21 s (288 k-points) on 16 vCPUs (AMD EPYC), summing to 45 s.", "r²SCAN relaxation (20 atoms, 144 k-points, 6 steps): 19 s on 16 vCPUs (AMD EPYC).", "r²SCAN single point with band energies, 4 runs (20 atoms, 144 k-points): from 13 s (bands at 25 k-points) to 64 s (bands at 359 k-points) on 16 vCPUs (AMD EPYC), summing to 2.0 min.", "r²SCAN single point with density of states (20 atoms, 75 k-points, 600-point k-mesh for the density of states): 17 s on 16 vCPUs (AMD EPYC).", "r²SCAN+SOC single point with density of states (20 atoms, 75 k-points, 600-point k-mesh for the density of states): 66 s on 16 vCPUs (AMD EPYC).", "Together these used 75 vCPU-minutes."]}}